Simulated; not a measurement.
{"formula": "Sc6WO12", "space_group": "R-3", "property": "point defect", "of": {"defect": "interstitial Sc"}, "method": {"name": "r²SCAN supercell at one k-point, searched from several starting structures in PBEsol, relaxed in VASP, given its energies by single points in our DFT code, corrected for its size, and set against HSE06's band edges", "program": "VASP 6.6.1 for the supercells' structures, with our DFT code for their energies, our DFT code for the band edges and the permittivity, our DFT code for the search for higher spins, and pydefect 0.10.1 for the correction", "known_error": "This sort of defect wasn't checked systematically, but donors' levels deeper than 0.1 eV were 0.4 eV from measured ones on average, and anion vacancies' 0.6 eV; formation energies were 0.5 eV off for Schottky and Frenkel pairs, nearly all in halides, and a like calculation of neutral oxygen vacancies was 0.8 eV off. All those tests but the oxygen vacancies' had VASP's energies for the supercells, and not our DFT code's. For those energies the cells weren't relaxed again in our DFT code, which would usually change the energies only slightly. A capture's relaxation and emission peak are more sensitive to that."}, "notes": ["Charges from +3 to +1 were calculated, in a supercell of 114 atoms whose images lie 11.1 Å apart. There, at one mean-value k-point, away from Γ, VASP relaxed eight defect structures with PBEsol, and then, with r²SCAN, the best at each charge that the defect held. A relaxation stops, often at its first step in the second functional, once it is predicted to gain under 4 meV more in the first or 8 meV in the second, and that gain is counted. One that runs out of steps may have up to 50 meV left. The size correction (after Kumagai and Oba) uses a static permittivity of 23 to 34 by axis.", "Where Sc has a partly filled d or f shell, its levels are less sure, since r²SCAN misplaces such a shell.", "The remaining notes are on the crystal's structure and ground state.", "In a wide-gap oxide of Ti, V, Nb, Ta, Mo or W, the gap in r²SCAN is typically 0 to 15% below the measured edge of absorption, by our tests."], "caution": "Some of these results are doubtful; see the notes after them.", "structure": {"cell": {"a": 9.242, "c": 8.728}, "sites": [["Sc", "18f", 0.0331, 0.2498, 0.639], ["W", "3a", 0, 0, 0], ["O", "18f", 0.0243, 0.1848, 0.8796], ["O", "18f", 0.0242, 0.2169, 0.3945]], "relaxed_in": "r²SCAN", "starting_structure": "a calculated one from the Materials Cloud three-dimensional crystals database, as copied in the data set Massive Atomic Diversity"}, "values": {"host_band_gap_eV": 4.66, "stable_charges": [3, 2, 1, 0], "further_charges_may_be_stable": true, "transition_levels": [{"charges": "+3/+2", "above_valence_band_eV": 3.74, "below_conduction_band_eV": 0.91}, {"charges": "+2/+1", "above_valence_band_eV": 3.91, "below_conduction_band_eV": 0.75}, {"charges": "+1/0", "above_valence_band_eV": null, "below_conduction_band_eV": null}], "formation_energy_with_fermi_level_at_valence_band_top_eV": {"+3": -6.59, "+2": -2.85, "+1": 1.06, "0": null}, "formation_energy_with_fermi_level_in_mid_gap_eV": 0.39, "growth_for_these_energies": {"favours_the_defect": "most", "chemical_potentials_from_elements_at_0_K_eV": {"Sc": -4.75}, "in_equilibrium_with": ["elemental W", "solid Sc₂O₃ from the Materials Project"]}, "opposite_growth": {"chemical_potentials_from_elements_at_0_K_eV": {"Sc": -8.04}, "in_equilibrium_with": ["O₂ gas at 1000 K and 1 bar", "solid Sc₂WO₆ (structure by analogy)"], "adds_to_formation_energy_eV": 3.29}, "unpaired_electrons": {"+3": 0, "+2": 1, "+1": 0}, "capture_of_a_carrier": {"charge_before": 2, "captures": "hole", "zero_phonon_line_eV": 3.74, "relaxation_energy_eV": 1.37, "mean_phonon_energy_meV": null, "huang_rhys_factor": null, "classical_barrier_to_nonradiative_capture_eV": null, "emission_peak_if_radiative_eV": 2.37, "emission_width_at_300_K_eV": 0.76}}, "ground_state": {"method": "r²SCAN", "program": "our DFT code", "energy_above_hull_meV_per_atom": 0, "magnetic_order": "none"}, "notes_on_the_results": {"notes": ["Aligned by the mean electrostatic potential, HSE06's valence-band top lies 0.67 eV below r²SCAN's, and its conduction-band bottom 0.47 eV above r²SCAN's, whose gap is 3.52 eV with the supercell's settings. These values leave out spin–orbit coupling, which narrows the ground state's gap by 0.07 eV. Unless it is said below, a deep level stays put while those edges move, so its depth changes by that edge's shift.", "The formation energies and levels are from single points in our DFT code with r²SCAN, at the same k-point, on the structures that VASP relaxed: the perfect cell's and the defect's at charges of +3, +2 and +1. The elements' energies are our DFT code's too, as the chemical potentials are. The structures, the spins, the orbitals that decide which states count, the band masses and the relaxation that follows a capture are VASP's. So are r²SCAN's own gap and band edges above, and the energy by which the perfect crystal traps a carrier, which therefore compares only roughly with the energies here.", "The level (+1/0) isn't settled: at a charge of 0, its electron might trap itself in so polar a crystal, and no distortion that would trap it was calculated. It isn't known whether the defect can turn negative.", "At a charge of +3, it has 6 O at 2.04 Å. At a charge of +2, with one unpaired electron and 68% of the atoms' spin on one W, it has 6 O at 2.06 to 2.11 Å. At a charge of +1, it has 6 O at 2.10 to 2.13 Å and 1 W at 2.50 Å.", "From its element at 0 K, whatever else that would form, it costs 4.76 eV less.", "Where a closed shell's last filled and first empty orbitals lay close in energy and were at least partly localised, our DFT code relaxed it in r²SCAN both without spin and as a triplet. For the charge of +1, where they lay 0.51 eV apart, the triplet lies 0.35 eV higher than the closed shell. No state with opposed spins and no net moment was sought.", "At a charge of +2 the defect can capture a hole from the valence-band top, which frees 3.74 eV. The atoms then rearrange, by 16.2 amu^½ Å in mass-weighted distance, and give 1.37 eV to phonons, so the emission peaks at 2.37 eV. Of that relaxation, 0.34 eV is the correction for the cell's size, mostly for the ions' polarisation beyond it. The motion and its forces are only those within the cell. An atom moves by 1.5 Å or more, so that distance is too long if a like site lies nearer. By the forces that set off that motion, the phonons' mean energy is 64 meV, and so the Huang–Rhys factor is 22. That makes the band 0.70 eV wide at half its height in the cold, and 0.76 eV at 300 K. The two states' parabolas cross 1.0 eV up, which is the classical barrier to capture without light. Any error in HSE06's gap passes into these energies. One pair of parabolas doesn't describe so long a move, so the phonons' energy, the Huang–Rhys factor and the barrier can't be trusted. The hole is taken from its band's edge, though by this method it first traps itself in this crystal, by 0.60 eV, which would lower the zero-phonon line by as much. In our tests in GaN, this method's emission peaks were 0.15 to 0.9 eV too low.", "These further numbers aren't settled. With a calculated band mass of 4.6 free-electron masses, a hydrogen-like model would bind the electron at a charge of 0 by roughly 0.072 eV.", "These numbers aren't settled, and are only for information. With the Fermi level at the valence-band top, the formation energy came out at 5.65 eV or less at a charge of 0. A bound isn't a run's energy, but that of the next charge with a weakly bound carrier added.", "O₂ is taken as no richer than at 1000 K and 1 bar, and all else is at 0 K. With the Fermi level less than 2.20 eV above the valence-band top its energy is below zero, so it would form until it had pushed the Fermi level back.", "The charge +2 is stable by only 0.08 eV, which is within this method's error, so it may not be stable at all. Each charge's spin was chosen in PBEsol, unless a triplet was run as above, and at a k-point that splits degenerate levels, so a higher one may be the true one. Only its likeliest places were calculated, so a lower one may have been missed. Only the nearest neighbours are listed, so longer bonds may be left out. In such a compound of W, HSE06's gap may be too wide as well as too narrow, and the levels' depths err with it. The edges' error also passes into the formation energies of charged states, and of those with a shallow or localised carrier."]}, "run_times": {"this_property": ["Our DFT code, HSE06 single point with band energies (19 atoms, 3×3×3 k-mesh, bands at 6 k-points): 71 s on 16 vCPUs (AMD EPYC).", "Our DFT code, r²SCAN single point with band energies (19 atoms, 100 k-points, bands at 4 k-points): 12 s on 4 vCPUs (AMD EPYC).", "Our DFT code, r²SCAN DFPT Γ-point phonons, permittivity and Born charges with their ground state (19 atoms, 54 k-points, further k-points of its own for the field's response): 31 s on 16 vCPUs (AMD EPYC).", "pydefect, finite-size charge corrections, 14 runs: 2 to 5 s each on 4 vCPUs (AMD EPYC), summing to 54 s.", "Our DFT code, r²SCAN relaxation of a supercell's atoms, to compare its spins, 2 runs (115 atoms, 1 k-point): 2.4 min (3 steps) and 9.4 min (spin-polarised, 4 steps) on 4 vCPUs (Intel Xeon).", "Our DFT code, r²SCAN single point, 4 runs (1 k-point): from 23 s (114 atoms) to 79 s (115 atoms, spin-polarised, charged cell) on 4 vCPUs (Intel Xeon), summing to 3.2 min.", "Its runs, timed or not, include those on the perfect crystal, and any on an element, but not those behind its hull of competing phases."]}}